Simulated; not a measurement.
{"formula": "Ni5Cu2Ga", "space_group": "I4/mmm", "property": "Bader charges", "method": {"name": "r²SCAN, with Bader's analysis of the density", "program": "our DFT code", "known_error": "In our tests on over 100 crystals, our DFT code's and VASP's mean charges of an element differed by 0.01 e in the median, and by about 0.3 e at most, in perchlorates, where our DFT code's match a calculation with all the electrons."}, "notes": ["A Bader charge is not an oxidation state: in a salt it's usually smaller, and in an alloy it also counts how the atoms share the space.", "Our own script averages the atoms' charges, and gives any maximum of the density on a bond between two like atoms of a non-metal or metalloid to those atoms.", "Electrons between the atoms, as in an electride, count as an atom's unless the density has a maximum there.", "The remaining notes are on the crystal's structure and ground state.", "r²SCAN can give a metal moments that are too large, or that the real one lacks, and can choose the wrong order."], "caution": "The crystal's structure or ground state is in some doubt; see the notes after the results.", "values": {"mean_charges_e": {"Ni": -0.1, "Cu": 0.02, "Ga": 0.45}, "mean_basin_volumes_Å3": {"Ni": 11.1, "Cu": 10.9, "Ga": 10.8}}, "structure": {"cell": {"a": 3.582, "c": 13.718}, "sites": [["Ni", "2a", 0, 0, 0], ["Ni", "8g", 0, 0.5, 0.1241], ["Cu", "4e", 0, 0, 0.2495], ["Ga", "2b", 0, 0, 0.5]], "relaxed_in": "r²SCAN", "starting_structure": "a calculated one from the Alexandria database"}, "ground_state": {"method": "r²SCAN", "program": "our DFT code", "energy_above_hull_meV_per_atom": 29, "magnetic_order": "ferromagnetic", "kind_of_order_is_decided_in_this_method": false}, "notes_on_the_results": {"notes": ["The remaining notes are on the crystal's structure and ground state.", "The magnetic order is undecided, since the lowest states are too close to rank with confidence."]}, "run_times": {"this_property": ["Our DFT code, r²SCAN single point with Bader charges (8 atoms, 1,024 k-points, spin-polarised): 2.2 min on 4 vCPUs (AMD EPYC)."]}}